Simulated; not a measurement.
{"film": "amorphous Ga–Zn oxide (Ga:Zn = 1:2)", "defect": "one added H", "method": "Plane-wave PAW DFT in VASP 6.6.1, with the potentials In_d, Ga_d_GW, Zn, O and H, at 450 eV, in a periodic amorphous cell of about 72 metal atoms, made self-consistent at the one k-point (¼, ¼, ¼). Each run begins with a rough one in PBEsol, which in a charged cell gives a BRMIX warning, as it starts from neutral atoms. Every run is a single point at a structure that r²SCAN relaxed in our DFT code, in a cell that a learned potential had quenched. A defect's structure is a minimum from a search about one site. It needn't be the lowest there, nor its charge the stable one. The cell has one defect for about 100 O, and a uniform background cancels any charge. Its O are matched to the perfect film's by the least movement, which also names any vacant site, and a distance from the defect is from the nearest of that site and its H. r²SCAN and LAK are meta-GGAs, and HSE06 is a screened hybrid. A shift is a core electron's binding energy, as XPS sees it, less its element's mean in the perfect cell. An initial-state shift has no hole, and is that of the depth of r²SCAN's 1s level, for the metals too. A shift with the hole comes from the cost in total energy of taking an electron from one atom's O 1s, In 3d, Ga 2p or Zn 2p shell and out of the cell, while the valence electrons relax, without spin, and the atoms and the other core electrons are held. That cost less the 1s level's depth is set against its mean over eight O, or two atoms of that metal, drawn at random from the perfect cell, and the difference is added to the initial-state shift. A defect's cell is aligned with the perfect one on the levels of the half of the atoms that lie furthest from the defect. The atoms described are any hydroxyl's O, the nearest metal to any H on metal and, where electrons are trapped, the nearby metal or pair of metals whose spheres gain most s electrons in r²SCAN. Beside an H, those must also match the metals that hold the electrons in our DFT code. If that leaves no O or no metal, the most changed one is added, which is that within 4 Å whose 1s level the defect moves most, up or down. In, Ga and Zn count as bonded to O within 2.65, 2.35 and 2.5 Å, and to H within 2.45, 2.2 and 2.25, and H to O within 1.3.", "film's_making": "The film is modelled by 7 cubic, periodic and stoichiometric cells of 156 atoms, with no surface and no hydrogen of their own. A learned potential cooled each from a melt, at 30 K/ps from 1,900 to 700 K, at no pressure. Most compositions were cooled more slowly, but those like this one then tend to crystallise. 1 more of this film's cells was dropped for beginning to crystallise. r²SCAN relaxed the cells to zero pressure, though a cube keeps a shear stress of about 1 GPa, and aged them: it put a vacancy (neutral, and +2) or a proton at each O, or a hydride beside each metal atom, relaxed, undid that and relaxed again, and kept any form that was over 0.04 eV lower with no O–O or metal–metal bond. A wider search can still find lower ones. A sputtered or ALD film isn't made so, and its structure may differ.", "known_errors": "An initial-state shift can have the wrong sign beside a defect: in our first 450 or so defects, r²SCAN's hole added 0.4 to 1.0 eV at a hydroxyl, and took 0.3 to 1.0 eV from a metal with trapped electrons, 0.2 ± 0.1 from a hydride's metal and 0.1 ± 0.2 from an O beside a vacancy. Beside a charged defect that was alone, with no free carriers, the shifts would be roughly 0.2 eV higher for each positive charge and lower for each negative one, which can be 100% of them, and that isn't added. The few drawn atoms leave the zero of the shifts with a hole unsure by about 0.04 eV, or 8% of a shift of 0.5 eV. In five defects' cells, a cutoff of 600 eV or four k-points moved r²SCAN's shifts by at most 0.01 eV, or 2% of their mean size. Between gases, such shifts were within about 5% of those of PySCF with all electrons, though each metal had only two or three gases. No larger cell was tried, and no second code has repeated a film.", "lab_check": "Against hydroxyls' measured O 1s shifts in eight crystalline hydroxides and oxyhydroxides, r²SCAN's were 14% (0.16 eV) off on average, mostly too small, which passes our bar of 25%. LAK's and HSE06's were 12% off. In amorphous InGaZnO₄, ZnGa₂O₄ and ZnAl₂O₄, seven separations of O 1s from a metal's line, less the same in that metal's own oxide, were 92% (0.23 eV) off in r²SCAN, which misses that bar, though the sources themselves scatter by 0.1 to 0.3 eV. The shifts of metal–metal bonds in GaSe and InSe had the right sign and were 33% too small, but are too few for a test. No shift at a vacancy or a hydride was checked.", "series": "XPS shifts: added H atoms in amorphous Ga–Zn oxide (Ga:Zn = 1:2)", "cell": {"name": "cell 2, site 108", "atoms_with_no_defect": "Ga24 Zn48 O84", "side_Å": 12.45, "film's_density_g/cm³": 5.14}, "charge": "−1", "hydrogen_is": "a hydroxyl", "atoms_within_4_Å_of_the_defect_or_described_below,_by_their_numbers_in_this_cell,_xyz_in_Å": "H 156: 0.00 0.00 0.00; O 136: -0.60 -0.72 0.25; Ga 19: 0.97 2.04 -0.33; Zn 68: -1.22 1.81 0.77; Zn 59: -0.07 -2.39 -0.45; O 155: 1.51 0.85 -1.79; Zn 33: -0.63 -1.04 2.35; Zn 44: -0.34 0.51 -2.58; O 108: 1.43 -0.30 2.74; O 120: -2.11 1.08 -2.10; Zn 70: 2.79 -0.55 -1.41; O 88: -1.45 0.92 2.71; O 147: 2.52 1.98 0.73; O 146: 0.16 -2.98 1.54; Zn 52: 1.92 -2.09 1.82; O 106: 2.91 -1.69 0.24; O 86: -3.18 1.20 0.66; O 94: -0.36 -1.33 -3.19; Ga 17: 2.60 1.06 2.31; O 81: 1.24 -3.11 -1.58; O 124: -2.53 -1.63 2.18; Zn 45: -3.57 0.25 -1.03; Ga 8: -3.13 0.12 2.17; Zn 25: -2.89 -2.66 0.59", "about_this_form": ["Its H is bonded as at charge +1, and metals nearby trap the two further electrons. Except in Ga-rich films with no In, such forms nearly always lie over their site's form at +1 in HSE06, even with the Fermi level at the conduction edge.", "The film doesn't go back once this defect is undone, so its changes include a lasting rearrangement."], "atoms": [{"line": "O 1s of atom 136", "is": "a hydroxyl's O", "neighbours_(and_how_many_O_each_metal_has)": "Zn at 1.89 Å (4 O), Zn at 2.13 Å (6 O); H at 0.967 Å", "from_the_defect_Å": 0.97, "in_the_perfect_film": "Ga at 1.83 Å (4 O), Zn at 1.91 Å (4 O), Zn at 2.01 Å (4 O)", "moved_from_there_Å": 1.65, "initial-state_shift_in_r²SCAN_eV": 0.0, "of_which_the_change_from_the_perfect_film_eV": 0.1, "shift_with_the_hole_eV": {"r²SCAN": 0.44, "LAK": 0.55, "HSE06": 0.41}}, {"line": "Ga 2p of atom 19", "is": "a metal with a share of the trapped electrons", "neighbours": "O at 1.88, 1.89 and 1.96 Å; nearest metal Zn at 2.46 Å", "from_the_defect_Å": 2.29, "in_the_perfect_film": "O at 1.82, 1.83, 1.85 and 1.86 Å; nearest metal Zn at 2.91 Å", "moved_from_there_Å": 0.43, "s_electrons_gained_in_r²SCAN": 0.12, "initial-state_shift_in_r²SCAN_eV": -0.19, "of_which_the_change_from_the_perfect_film_eV": -0.28, "shift_with_the_hole_eV": {"r²SCAN": -0.62, "LAK": -0.63, "HSE06": -0.65}}, {"line": "Zn 2p of atom 68", "is": "a metal with a share of the trapped electrons", "neighbours": "O at 2.05, 2.14 and 2.14 Å; nearest metal Ga at 2.46 Å", "from_the_defect_Å": 2.31, "in_the_perfect_film": "O at 1.91, 1.99, 2.01 and 2.10 Å; nearest metal Zn at 2.82 Å", "moved_from_there_Å": 0.78, "s_electrons_gained_in_r²SCAN": 0.07, "initial-state_shift_in_r²SCAN_eV": 0.39, "of_which_the_change_from_the_perfect_film_eV": 0.32, "shift_with_the_hole_eV": {"r²SCAN": -0.16, "LAK": -0.17, "HSE06": -0.25}}], "other_atoms_within_4_Å": {"columns": "the atom (and its neighbours), its distance from the defect in Å, its initial-state shift in r²SCAN, and the change in that from the perfect film, in eV", "rows": ["Zn 59 (4 O) 2.44 -0.22 -0.45", "O 155 (GaZn3) 2.49 0.07 -0.29", "Zn 33 (6 O, was 4 O) 2.65 -0.34 -0.29", "Zn 44 (4 O) 2.65 -0.01 -0.34", "O 108 (Ga2Zn2) 3.11 0.20 -0.70", "O 120 (GaZn2, was GaZn3) 3.16 -0.54 -0.53", "Zn 70 (4 O) 3.17 -0.01 0.07", "O 88 (GaZn3, was GaZn2) 3.21 -0.26 0.43", "O 147 (Ga2Zn) 3.29 0.00 -0.47", "O 146 (GaZn3, was GaZn2) 3.36 -0.45 -0.27", "Zn 52 (4 O) 3.38 0.10 -0.03", "O 106 (GaZn3) 3.38 0.31 -0.14", "O 86 (GaZn3) 3.46 -0.35 -0.21", "O 94 (GaZn2, was GaZn3) 3.48 -0.05 -0.45", "Ga 17 (4 O) 3.64 0.26 -0.32", "O 81 (GaZn2, was Ga2Zn2) 3.70 -0.29 -0.50", "O 124 (GaZn2) 3.71 -0.78 -0.18", "Zn 45 (4 O) 3.73 -0.71 -0.53", "Ga 8 (4 O) 3.80 -0.52 0.11", "Zn 25 (4 O) 3.97 -0.08 -0.42"]}, "initial-state_shifts_in_r²SCAN_of_the_cell's_83_O_other_than_a_hydroxyl's": {"mean_change_from_the_perfect_film_of_the_11_within_4_Å_eV": -0.3, "greatest_eV": {"here": 0.88, "at_the_same_sites_in_the_perfect_film": 0.9}, "number_over_+0.8_eV": {"here": 2, "at_the_same_sites_in_the_perfect_film": 3}}, "rough_addition_to_the_shifts_beside_the_defect_if_it_were_alone,_with_no_background_or_free_carriers,_as_a_point_charge_in_the_film's_calculated_static_permittivity_eV": -0.26, "mean_seconds_for_one_hole_on_16_vCPUs,_with_the_last_two_starting_from_r²SCAN's_orbitals": {"the start in PBEsol": 197, "r²SCAN": 230, "LAK": 376, "HSE06": 2395}, "run_times": ["r²SCAN ground state, with core levels and field gradients, in VASP, 2 runs (156 to 157 atoms): 499 to 753 s each on 16 vCPUs (Intel Xeon).", "single points with a core hole in r²SCAN, then LAK, then HSE06, in VASP, 3 runs (157 atoms): 2,655 to 3,556 s each on 16 vCPUs (AMD EPYC, Intel Xeon).", "LAK ground state, with core levels and field gradients, in VASP (157 atoms): 617 s on 16 vCPUs (Intel Xeon).", "HSE06 ground state, with core levels and field gradients, in VASP (157 atoms): 1,928 s on 16 vCPUs (AMD EPYC)."]}